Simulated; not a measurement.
{"formula": "Ba3ScTe5", "space_group": "P6_3/mcm", "property": "surface energy and work function", "of": {"face": "(1 0 -1 1)", "termination": "half a plane of BaTe, with Te at 0.45 Å beneath it as cut"}, "method": {"name": "r²SCAN+rVV10 on a slab", "program": "dft", "known_error": "In our r²SCAN tests, work functions were 0.2 eV too low on average and up to 0.7 (37 faces of 16 crystals), and five elements' mean surface energies within 21% of measurement; compounds' are untested."}, "notes": ["The surface stress is rough: in our test on one face of a metal, it went from 0.8 to 1.9 N/m with the mesh and the thickness.", "The cut leaves half of one plane on each side, and a face that ends in a whole plane can have very different values.", "The cut breaks 15.9 Ba–Te (3.43 to 3.81 Å), 2.6 Sc–Te (2.96 Å), 1.8 Te–Te (3.46 Å) and 0.9 Sc–Sc (3.46 Å) bonds per nm², for the two new faces together.", "The slab is bare and stoichiometric. A learned potential (PET-OMat) chose its cut and starting positions, from which r²SCAN+rVV10 relaxed it, with its middle held. A reconstruction may have been missed, and no other thickness was tried.", "The values leave out spin–orbit coupling."], "caution": "Some of these results are doubtful; see the notes after them.", "structure": {"cell": {"a": 10.137, "c": 6.92}, "sites": [["Ba", "6g", 0.388, 0, 0.25], ["Sc", "2b", 0, 0, 0], ["Te", "4d", "1/3", "2/3", 0], ["Te", "6g", 0.7637, 0, 0.25]], "relaxed_in": "r²SCAN+rVV10", "starting_structure": "a calculated one from the Open Quantum Materials Database", "slab": {"atoms": 72, "thickness_A": 10.9, "surface_cell": {"a": 10.14, "b": 22.36, "gamma": 90.0}}}, "values": {"surface_energy_J_per_m2": 0.6, "work_function_eV": null, "tensile_surface_stress_averaged_over_directions_N_per_m": 0.0, "outer_atoms_move_out_from_slab_middle_A": {"Ba": -0.23, "Te": -0.04}}, "ground_state": {"method": "r²SCAN+rVV10", "program": "dft", "energy_above_hull_meV_per_atom": 0, "magnetic_order": "none"}, "notes_on_the_results": {"notes": ["The crystal has next to no gap, but the slab has one of 1.01 eV, and its Fermi level is taken at the middle of that. So its levels are unreliable, and aren't given as values.", "Another cut of this face gives 0.6 J/m², as the mean of its two sides."]}, "run_times": {"this_property": ["The learned potential PET-OMat, first guess at the structure, which DFT may not use (18 atoms): 15 s on 4 vCPUs (AMD EPYC).", "The learned potential PET-OMat, screening and relaxations of candidate slabs, 3 runs (at most 112 atoms): from 45 s (1 face) to 3.5 min (12 faces) on 16 vCPUs (Intel Xeon), summing to 5.3 min.", "r²SCAN+rVV10 relaxation in a fixed cell, 5 runs (cell with vacuum): from 39 s (36 atoms, 16 k-points, 5 steps) to 4.0 min (72 atoms, 8 k-points, 6 steps) on 16 vCPUs (AMD EPYC), summing to 9.4 min.", "r²SCAN+rVV10 single point, 10 runs: from 19 s (18 atoms, 360 k-points) to 3.1 min (72 atoms, 18 k-points, cell with vacuum) on 16 vCPUs (AMD EPYC), summing to 13 min.", "r²SCAN+rVV10 single point with band energies, 4 runs (cell with vacuum): from 52 s (36 atoms, 36 k-points, bands at 6 k-points) to 5.2 min (72 atoms, 18 k-points, bands at 9 k-points) on 16 vCPUs (AMD EPYC), summing to 12 min.", "Together these used 11 vCPU-hours.", "These runs were for 5 cuts of its faces together."]}}